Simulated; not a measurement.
{"formula": "Cu2HgI3Cl", "space_group": "Cm", "property": "refractive index and optical absorption", "method": {"name": "r²SCAN+rVV10 by independent particles, moved to HSE06's gap, without excitons, local fields, phonons or spin–orbit coupling", "program": "dft", "known_error": "In our tests on 54 crystals with direct gaps over 1.2 eV, it missed the refractive index measured below the gap by 3% on average, while Abbe numbers were about a quarter too high, and absorption near the edge was often only half the measured."}, "notes": ["The onsets share the error of HSE06's gap. In our tests on 80 compounds of Cu or Ag, HSE06 missed the measured gap by 0.35 eV on average, and was usually too narrow.", "The remaining notes are on the crystal's structure and ground state.", "r²SCAN binds monovalent Cu in halides too weakly against divalent Cu and the metal, by 0.3 to 0.5 eV for each Cu atom in our tests against measurement. So it makes the real CuCl, CuBr and CuI unstable, and halides with less Cu too stable.", "r²SCAN+rVV10 puts Cu's and Ag's filled d levels too high, so such a compound's gap is typically 1 to 2 eV too narrow, and can close."], "caution": "Some of these results are doubtful; see the notes after them.", "values": {"refractive_index_at_long_wavelengths": 2.4, "electronic_permittivity": 5.78, "refractive_index_at_589_nm": 2.67, "refractive_index_at_589_nm_by_polarisation": {"at 33° from a": 2.31, "along b": 2.73, "at 29° from c": 2.94}, "birefringence_at_long_wavelengths": 0.367, "birefringence_at_589_nm": 0.638, "abbe_number": null, "onset_of_direct_absorption_at_1_per_μm_eV": 1.49, "onset_above_band_gap_eV": 0.03, "onset_of_direct_absorption_at_10_per_μm_eV": 2.26, "direct_absorption_at_589_nm_per_μm": 7.9, "efficiency_of_an_ideal_solar_cell_0.5_μm_thick_by_direct_absorption_percent": 31.2}, "structure": {"cell": {"a": 8.296, "b": 8.268, "c": 6.204, "beta": 94.38}, "sites": [["Cu", "4b", 0, 0.2286, 0], ["Hg", "2a", 0.2786, 0, 0.4936], ["I", "2a", 0.525, 0, 0.2184], ["I", "4b", 0.2334, 0.271, 0.751], ["Cl", "2a", 1.0072, 0, 0.2104]], "relaxed_in": "r²SCAN+rVV10", "starting_structure": "a calculated one from the Open Quantum Materials Database"}, "ground_state": {"method": "r²SCAN+rVV10", "program": "dft", "energy_above_hull_meV_per_atom": 33, "magnetic_order": "none"}, "notes_on_the_results": {"notes": ["Every transition is moved up by 0.89 eV, which makes the least direct gap 1.47 eV, as in HSE06. That is also its band gap.", "The transition across r²SCAN+rVV10's least direct gap, at Γ, is allowed: its Kane energy 2|p|²/m is 1.09 eV, as a mean over polarisations. That is summed over the 2 transitions within about 0.03 eV of the lowest.", "Some polarisation reaches 1 per μm at 1.47 eV, and at 1.59 eV all of them do, a spread of 0.12 eV. The first polarisation lies along b and the last perpendicular to the bc plane, 90° apart.", "Up to 8 eV, the mean ε₂, smoothed by 0.1 eV, has peaks of 3.5 at 2.9 eV and 4.9 at 5.2 eV.", "Light of 589 nm lies above the direct gap, so the index there is the real part of a complex one, which we haven't tested and which can change fast with the wavelength. The mean index doesn't rise from 656 nm to 486, where it is 2.65 and 2.61, so it has no Abbe number.", "Sunlight (AM1.5G) offers 30.2 mA/cm² above the band gap of 1.47 eV, of which a film 500 nm thick on a mirror, with no reflection at its front, absorbs 29.0. With only the radiative loss of a perfect absorber with that gap, a film's efficiency would be 31.2%. That is as uncertain as the absorption near the edge.", "The shift exceeds the gap that it corrects, so the strength of the absorption near the edge is uncertain. If p, d or f levels of Hg and I form a band edge, spin–orbit coupling mixes them, which can shrink the spread between polarisations.", "Spin–orbit coupling, which is left out, narrows the least direct gap by 0.16 eV, and may move the onsets by as much. The absorption at 589 nm could then be much stronger."]}, "run_times": {"this_property": ["HSE06 single point with band energies (7 atoms, 100 k-points, bands at 5 k-points): 61 s on 16 vCPUs (Intel Xeon).", "r²SCAN+rVV10 single point with independent-particle optics (7 atoms, 180 k-points, 45-point k-mesh for the optics, 96 bands, k·p interpolation between the k-points): 78 s on 4 vCPUs (Intel Xeon).", "r²SCAN+rVV10 single point with independent-particle optics (7 atoms, 180 k-points, 1 k-point for the optics, 12 empty bands): 62 s on 4 vCPUs (Intel Xeon).", "Together these used 26 vCPU-minutes."]}}